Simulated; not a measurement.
{"material": "amorphous Nb₀.₇Si₀.₃O₁.₇₁N₀.₄₃ on GaN", "family": "amorphous insulators on GaN and silicon carbide", "design": {"channel": "GaN", "host": "Nb", "guest": "Si", "share": 0.3, "nitrogen": 0.2}, "what": "one periodic stack of amorphous Nb₀.₇Si₀.₃O₁.₇₁N₀.₄₃ and GaN(0001), with two interfaces", "formula": "Ga120Nb25H18N137O68Si11", "method": "Quenched from the melt with the learned potential PET-MAD, and partly relaxed in r²SCAN with the channel's inner planes held. The barriers use this stack's line-up, HSE06 edges for the channel, and dielectric-dependent PBE0 edges for the vibrating glass. The channel is two mirrored halves, whose backs are capped with hydrogen and face each other across a gap.", "check_against_measurements": {"summary": "Barriers for holes were compared with 18 photoemission values from three groups, mostly of simple oxides on GaN. A change of insulator within one group's values was 0.63 eV off, against 1.03 eV for predicting no change, but among the metal oxides alone it was hardly better than predicting no change. Barriers for electrons failed the same check (1.6 eV off, no better than no change), and oxynitrides, the interface's own dipole and the other properties are unchecked.", "properties": {"barrier for holes": {"bar": "missed, with an error in a change of 0.63 eV, where 0.5 was allowed and predicting no change gives 1.03", "least_change_taken_as_resolved": "0.65 eV"}}, "failed": {"barrier for electrons": "an error in a change of 1.63 eV, against a bar of 0.50 and 1.60 for predicting no change"}}, "known_limit": "Against 12 measured cases on GaN and SiC, ten of this method's conduction edges were within about 0.8 eV, as often high as low. MgO's was about 3 eV too low, and that of an oxide of Al and Ti 1.5 eV too high. So a change in the barrier for electrons between insulators was no better than predicting none.", "caveats": ["By our own rule, a cell is partly crystallised if its cations' strongest Bragg peak is over half a perfect crystal's. Glassy ones have 0.15 to 0.4 of it, and some lie between.", "The hybrid's gaps of these glasses can miss those of real films by about 2 eV either way. Silica's is 9.9 eV against a measured 8.9 (Afanas'ev and Stesmans, 2000), and MgO's barriers on GaN are 2.3 eV for holes and 0.1 for electrons, against a measured 1.2 and 2.8 (Supardan and colleagues, 2019)."], "quench_ps": 13.8, "partly_crystallised": false, "strongest_bragg_peak_of_the_cations": 0.232, "barriers_ev": {"electrons": 0.973, "holes": 0.363}, "r2scan_gap_at_one_k_point_ev": 1.908, "largest_force_left_ev_angstrom": 0.059, "structure_from_learned_potential": {"lattice_angstrom": [[9.567, 5.524, 0.0], [-9.567, 5.524, 0.0], [0.0, 0.0, 48.449]], "sites_fractional": [["Ga", 0.9989, 0.5001, 0.5782], ["Ga", 0.167, 0.8402, 0.5815], ["Ga", 0.9973, 0.0037, 0.5783], ["Ga", 0.1668, 0.3383, 0.5733], ["Ga", 0.3328, 0.6672, 0.5806], ["Ga", 0.331, 0.1724, 0.5802], ["Ga", 0.5036, 0.5053, 0.5808], ["Ga", 0.664, 0.8348, 0.5781], ["Ga", 0.4941, 0.9969, 0.5775], ["Ga", 0.6656, 0.3268, 0.5821], ["Ga", 0.8308, 0.6706, 0.5803], ["Ga", 0.8344, 0.1683, 0.5774], ["N", 0.1673, 0.6728, 0.5676], ["N", 0.33, 0.0055, 0.5667], ["N", 0.166, 0.1679, 0.5645], ["N", 0.3392, 0.5064, 0.5653], ["N", 0.4956, 0.8307, 0.565], ["N", 0.5021, 0.3355, 0.5681], ["N", 0.6668, 0.6692, 0.5651], ["N", 0.8308, 0.9998, 0.5652], ["N", 0.6627, 0.1628, 0.5654], ["N", 0.83, 0.5001, 0.568], ["N", 0.0001, 0.8362, 0.5671], ["N", 0.9977, 0.3361, 0.5636], ["Ga", 0.1676, 0.6682, 0.5264], ["Ga", 0.3323, 0.0007, 0.526], ["Ga", 0.1669, 0.1658, 0.5248], ["Ga", 0.3363, 0.5028, 0.5253], ["Ga", 0.4994, 0.8324, 0.5253], ["Ga", 0.5007, 0.3339, 0.5268], ["Ga", 0.6666, 0.6667, 0.5256], ["Ga", 0.8328, 0.9996, 0.5252], ["Ga", 0.6659, 0.1664, 0.5255], ["Ga", 0.832, 0.4998, 0.5266], ["Ga", 1.0, 0.8332, 0.5262], ["Ga", 0.9989, 0.3336, 0.5242], ["N", 0.0, 0.5, 0.5123], ["N", 0.1667, 0.8333, 0.5123], ["N", 0.0, 0.0, 0.5123], ["N", 0.1667, 0.3333, 0.5123], ["N", 0.3333, 0.6667, 0.5123], ["N", 0.3333, 0.1667, 0.5123], ["N", 0.5, 0.5, 0.5123], ["N", 0.6667, 0.8333, 0.5123], ["N", 0.5, 0.0, 0.5123], ["N", 0.6667, 0.3333, 0.5123], ["N", 0.8333, 0.6667, 0.5123], ["N", 0.8333, 0.1667, 0.5123], ["Ga", 0.0, 0.5, 0.4719], ["Ga", 0.1667, 0.8333, 0.4719], ["Ga", 0.0, 0.0, 0.4719], ["Ga", 0.1667, 0.3333, 0.4719], ["Ga", 0.3333, 0.6667, 0.4719], ["Ga", 0.3333, 0.1667, 0.4719], ["Ga", 0.5, 0.5, 0.4719], ["Ga", 0.6667, 0.8333, 0.4719], ["Ga", 0.5, 0.0, 0.4719], ["Ga", 0.6667, 0.3333, 0.4719], ["Ga", 0.8333, 0.6667, 0.4719], ["Ga", 0.8333, 0.1667, 0.4719], ["N", 0.1667, 0.6667, 0.4587], ["N", 0.3333, 1.0, 0.4587], ["N", 0.1667, 0.1667, 0.4587], ["N", 0.3333, 0.5, 0.4587], ["N", 0.5, 0.8333, 0.4587], ["N", 0.5, 0.3333, 0.4587], ["N", 0.6667, 0.6667, 0.4587], ["N", 0.8333, 1.0, 0.4587], ["N", 0.6667, 0.1667, 0.4587], ["N", 0.8333, 0.5, 0.4587], ["N", 0.0, 0.8333, 0.4587], ["N", 1.0, 0.3333, 0.4587], ["Ga", 0.1667, 0.6667, 0.4183], ["Ga", 0.3333, 1.0, 0.4183], ["Ga", 0.1667, 0.1667, 0.4183], ["Ga", 0.3333, 0.5, 0.4183], ["Ga", 0.5, 0.8333, 0.4183], ["Ga", 0.5, 0.3333, 0.4183], ["Ga", 0.6667, 0.6667, 0.4183], ["Ga", 0.8333, 1.0, 0.4183], ["Ga", 0.6667, 0.1667, 0.4183], ["Ga", 0.8333, 0.5, 0.4183], ["Ga", 0.0, 0.8333, 0.4183], ["Ga", 1.0, 0.3333, 0.4183], ["N", 0.0, 0.5, 0.4051], ["N", 0.1667, 0.8333, 0.4051], ["N", 0.0, 0.0, 0.4051], ["N", 0.1667, 0.3333, 0.4051], ["N", 0.3333, 0.6667, 0.4051], ["N", 0.3333, 0.1667, 0.4051], ["N", 0.5, 0.5, 0.4051], ["N", 0.6667, 0.8333, 0.4051], ["N", 0.5, 0.0, 0.4051], ["N", 0.6667, 0.3333, 0.4051], ["N", 0.8333, 0.6667, 0.4051], ["N", 0.8333, 0.1667, 0.4051], ["Ga", 0.0, 0.5, 0.3647], ["Ga", 0.1667, 0.8333, 0.3647], ["Ga", 0.0, 0.0, 0.3647], ["Ga", 0.1667, 0.3333, 0.3647], ["Ga", 0.3333, 0.6667, 0.3647], ["Ga", 0.3333, 0.1667, 0.3647], ["Ga", 0.5, 0.5, 0.3647], ["Ga", 0.6667, 0.8333, 0.3647], ["Ga", 0.5, 0.0, 0.3647], ["Ga", 0.6667, 0.3333, 0.3647], ["Ga", 0.8333, 0.6667, 0.3647], ["Ga", 0.8333, 0.1667, 0.3647], ["N", 0.1667, 0.6667, 0.3515], ["N", 0.3333, 1.0, 0.3515], ["N", 0.1667, 0.1667, 0.3515], ["N", 0.3333, 0.5, 0.3515], ["N", 0.5, 0.8333, 0.3515], ["N", 0.5, 0.3333, 0.3515], ["N", 0.6667, 0.6667, 0.3515], ["N", 0.8333, 1.0, 0.3515], ["N", 0.6667, 0.1667, 0.3515], ["N", 0.8333, 0.5, 0.3515], ["N", 0.0, 0.8333, 0.3515], ["N", 1.0, 0.3333, 0.3515], ["H", 0.3333, 1.0, 0.3304], ["H", 0.1667, 0.1667, 0.3304], ["H", 0.3333, 0.5, 0.3304], ["H", 0.5, 0.8333, 0.3304], ["H", 0.6667, 0.6667, 0.3304], ["H", 0.6667, 0.1667, 0.3304], ["H", 0.8333, 0.5, 0.3304], ["H", 0.0, 0.8333, 0.3304], ["H", 1.0, 0.3333, 0.3304], ["Ga", 0.9999, 0.5036, 0.9945], ["Ga", 0.1688, 0.8359, 0.0007], ["Ga", 0.9967, 0.9955, 0.9999], ["Ga", 0.1639, 0.3269, 0.9995], ["Ga", 0.3308, 0.6646, 0.001], ["Ga", 0.3372, 0.1663, 0.9984], ["Ga", 0.4998, 0.4966, 0.0073], ["Ga", 0.6642, 0.83, 0.0033], ["Ga", 0.4959, 0.9953, 0.003], ["Ga", 0.668, 0.3262, 0.0046], ["Ga", 0.8266, 0.6577, 0.9996], ["Ga", 0.8281, 0.1604, 0.9976], ["N", 0.1627, 0.6641, 0.0121], ["N", 0.3341, 0.0031, 0.0144], ["N", 0.1671, 0.1622, 0.012], ["N", 0.3309, 0.4955, 0.0135], ["N", 0.4948, 0.8264, 0.0149], ["N", 0.5016, 0.3313, 0.0146], ["N", 0.6661, 0.664, 0.0144], ["N", 0.8331, 0.9988, 0.0136], ["N", 0.666, 0.1578, 0.015], ["N", 0.8369, 0.4984, 0.0135], ["N", 0.9942, 0.8268, 0.0121], ["N", 0.9967, 0.333, 0.0097], ["Ga", 0.1648, 0.6657, 0.053], ["Ga", 0.3334, 0.0008, 0.0541], ["Ga", 0.1671, 0.1659, 0.053], ["Ga", 0.3314, 0.4995, 0.0544], ["Ga", 0.4989, 0.8323, 0.0546], ["Ga", 0.4996, 0.3311, 0.055], ["Ga", 0.6685, 0.6676, 0.055], ["Ga", 0.8343, 0.0014, 0.0537], ["Ga", 0.6673, 0.1646, 0.0546], ["Ga", 0.8358, 0.501, 0.0535], ["Ga", 0.9992, 0.8326, 0.0531], ["Ga", 0.9984, 0.3338, 0.052], ["N", 0.0, 0.5, 0.0668], ["N", 0.1667, 0.8333, 0.0668], ["N", 0.0, 0.0, 0.0668], ["N", 0.1667, 0.3333, 0.0668], ["N", 0.3333, 0.6667, 0.0668], ["N", 0.3333, 0.1667, 0.0668], ["N", 0.5, 0.5, 0.0668], ["N", 0.6667, 0.8333, 0.0668], ["N", 0.5, 0.0, 0.0668], ["N", 0.6667, 0.3333, 0.0668], ["N", 0.8333, 0.6667, 0.0668], ["N", 0.8333, 0.1667, 0.0668], ["Ga", 0.0, 0.5, 0.1072], ["Ga", 0.1667, 0.8333, 0.1072], ["Ga", 0.0, 0.0, 0.1072], ["Ga", 0.1667, 0.3333, 0.1072], ["Ga", 0.3333, 0.6667, 0.1072], ["Ga", 0.3333, 0.1667, 0.1072], ["Ga", 0.5, 0.5, 0.1072], ["Ga", 0.6667, 0.8333, 0.1072], ["Ga", 0.5, 0.0, 0.1072], ["Ga", 0.6667, 0.3333, 0.1072], ["Ga", 0.8333, 0.6667, 0.1072], ["Ga", 0.8333, 0.1667, 0.1072], ["N", 0.1667, 0.6667, 0.1204], ["N", 0.3333, 1.0, 0.1204], ["N", 0.1667, 0.1667, 0.1204], ["N", 0.3333, 0.5, 0.1204], ["N", 0.5, 0.8333, 0.1204], ["N", 0.5, 0.3333, 0.1204], ["N", 0.6667, 0.6667, 0.1204], ["N", 0.8333, 1.0, 0.1204], ["N", 0.6667, 0.1667, 0.1204], ["N", 0.8333, 0.5, 0.1204], ["N", 0.0, 0.8333, 0.1204], ["N", 1.0, 0.3333, 0.1204], ["Ga", 0.1667, 0.6667, 0.1608], ["Ga", 0.3333, 1.0, 0.1608], ["Ga", 0.1667, 0.1667, 0.1608], ["Ga", 0.3333, 0.5, 0.1608], ["Ga", 0.5, 0.8333, 0.1608], ["Ga", 0.5, 0.3333, 0.1608], ["Ga", 0.6667, 0.6667, 0.1608], ["Ga", 0.8333, 1.0, 0.1608], ["Ga", 0.6667, 0.1667, 0.1608], ["Ga", 0.8333, 0.5, 0.1608], ["Ga", 0.0, 0.8333, 0.1608], ["Ga", 1.0, 0.3333, 0.1608], ["N", 0.0, 0.5, 0.174], ["N", 0.1667, 0.8333, 0.174], ["N", 0.0, 0.0, 0.174], ["N", 0.1667, 0.3333, 0.174], ["N", 0.3333, 0.6667, 0.174], ["N", 0.3333, 0.1667, 0.174], ["N", 0.5, 0.5, 0.174], ["N", 0.6667, 0.8333, 0.174], ["N", 0.5, 0.0, 0.174], ["N", 0.6667, 0.3333, 0.174], ["N", 0.8333, 0.6667, 0.174], ["N", 0.8333, 0.1667, 0.174], ["Ga", 0.0, 0.5, 0.2144], ["Ga", 0.1667, 0.8333, 0.2144], ["Ga", 0.0, 0.0, 0.2144], ["Ga", 0.1667, 0.3333, 0.2144], ["Ga", 0.3333, 0.6667, 0.2144], ["Ga", 0.3333, 0.1667, 0.2144], ["Ga", 0.5, 0.5, 0.2144], ["Ga", 0.6667, 0.8333, 0.2144], ["Ga", 0.5, 0.0, 0.2144], ["Ga", 0.6667, 0.3333, 0.2144], ["Ga", 0.8333, 0.6667, 0.2144], ["Ga", 0.8333, 0.1667, 0.2144], ["N", 0.1667, 0.6667, 0.2276], ["N", 0.3333, 1.0, 0.2276], ["N", 0.1667, 0.1667, 0.2276], ["N", 0.3333, 0.5, 0.2276], ["N", 0.5, 0.8333, 0.2276], ["N", 0.5, 0.3333, 0.2276], ["N", 0.6667, 0.6667, 0.2276], ["N", 0.8333, 1.0, 0.2276], ["N", 0.6667, 0.1667, 0.2276], ["N", 0.8333, 0.5, 0.2276], ["N", 0.0, 0.8333, 0.2276], ["N", 1.0, 0.3333, 0.2276], ["H", 0.3333, 1.0, 0.2487], ["H", 0.1667, 0.1667, 0.2487], ["H", 0.3333, 0.5, 0.2487], ["H", 0.5, 0.8333, 0.2487], ["H", 0.6667, 0.6667, 0.2487], ["H", 0.6667, 0.1667, 0.2487], ["H", 0.8333, 0.5, 0.2487], ["H", 0.0, 0.8333, 0.2487], ["H", 1.0, 0.3333, 0.2487], ["Nb", 0.0549, 0.5903, 0.9139], ["Si", 0.7726, 0.4345, 0.7794], ["N", 0.3912, 0.5245, 0.7036], ["N", 0.3253, 0.1154, 0.8128], ["Nb", 0.9711, 0.9631, 0.9248], ["Si", 0.9825, 0.1984, 0.8216], ["O", 0.4933, 0.9659, 0.9654], ["N", 0.3536, 0.6202, 0.7631], ["O", 0.121, 0.9366, 0.9196], ["Nb", 0.5328, 0.8765, 0.6381], ["N", 0.6586, 0.5776, 0.8901], ["Si", 0.422, 0.2097, 0.9311], ["O", 0.8094, 0.5016, 0.8527], ["N", 0.1575, 0.4798, 0.9089], ["N", 0.5561, 0.0662, 0.8292], ["O", 0.5046, 0.0443, 0.719], ["O", 0.3477, 0.3825, 0.7481], ["O", 0.1988, 0.8909, 0.9654], ["Si", 0.787, 0.5532, 0.7243], ["O", 0.078, 0.5711, 0.8695], ["Nb", 0.5785, 0.7045, 0.6947], ["O", 0.7356, 0.813, 0.794], ["O", 0.2353, 0.3296, 0.8724], ["O", 0.2684, 0.5358, 0.8339], ["O", 0.0051, 0.3061, 0.8473], ["N", 0.6506, 0.866, 0.7174], ["O", 0.8328, 0.4365, 0.9072], ["O", 0.3147, 0.6414, 0.6205], ["O", 0.6514, 0.0615, 0.6503], ["Nb", 0.2729, 0.4917, 0.9391], ["O", 0.0058, 0.0563, 0.6154], ["O", 0.8809, 0.7769, 0.843], ["O", 0.1138, 0.5742, 0.6691], ["N", 0.8564, 0.48, 0.7015], ["Nb", 0.3687, 0.7861, 0.777], ["N", 0.646, 0.5704, 0.7143], ["N", 0.9764, 0.7027, 0.8964], ["O", 0.1473, 0.3362, 0.6594], ["O", 0.5281, 0.2889, 0.8608], ["Si", 0.2406, 0.9098, 0.9336], ["O", 0.1425, 0.8335, 0.8409], ["O", 0.3941, 0.2147, 0.7079], ["Nb", 0.5103, 0.2049, 0.8251], ["O", 0.8457, 0.3126, 0.66], ["O", 0.2213, 0.7639, 0.9216], ["Nb", 0.1628, 0.4497, 0.865], ["O", 0.1851, 0.3367, 0.9615], ["O", 0.4683, 0.5576, 0.9323], ["O", 0.6143, 0.264, 0.6845], ["O", 0.5363, 0.5375, 0.6183], ["Si", 0.4726, 0.1321, 0.6961], ["Nb", 0.6317, 0.9542, 0.9469], ["Nb", 0.019, 0.7577, 0.7707], ["O", 0.2, 0.0729, 0.8671], ["O", 0.696, 0.3009, 0.968], ["Nb", 0.1506, 0.1978, 0.6341], ["O", 0.7927, 0.8351, 0.9143], ["O", 0.0475, 0.127, 0.9031], ["O", 0.0691, 0.3576, 0.7426], ["O", 0.0542, 0.1085, 0.8286], ["Si", 0.7775, 0.3099, 0.6896], ["N", 0.8553, 0.6041, 0.7916], ["O", 0.1393, 0.068, 0.6642], ["Nb", 0.6792, 0.4296, 0.8822], ["O", 0.6414, 0.3358, 0.799], ["N", 0.4424, 0.6371, 0.8776], ["Si", 0.9498, 0.2812, 0.7662], ["O", 0.4727, 0.7661, 0.6707], ["O", 0.8166, 0.1008, 0.8171], ["O", 0.1847, 0.6243, 0.7217], ["O", 0.7768, 0.1972, 0.711], ["O", 0.6283, 0.8468, 0.8415], ["N", 0.1936, 0.7772, 0.7738], ["Nb", 0.9837, 0.6815, 0.8596], ["Nb", 0.583, 0.6876, 0.9051], ["O", 0.5807, 0.8716, 0.9122], ["Si", 0.7511, 0.214, 0.6343], ["Nb", 0.0526, 0.6347, 0.7002], ["Nb", 0.1553, 0.4924, 0.6378], ["O", 0.038, 0.9061, 0.7927], ["O", 0.5718, 0.5732, 0.8272], ["Nb", 0.1516, 0.0034, 0.8283], ["O", 0.6789, 0.702, 0.6629], ["N", 0.9481, 0.6949, 0.7326], ["Nb", 0.4716, 0.6626, 0.8398], ["O", 0.815, 0.7005, 0.6173], ["O", 0.9759, 0.9916, 0.9619], ["O", 0.0983, 0.8043, 0.6806], ["O", 0.1633, 0.8704, 0.6202], ["O", 0.7952, 0.1129, 0.9597], ["N", 0.9779, 0.525, 0.9536], ["O", 0.3861, 0.049, 0.925], ["Nb", 0.6288, 0.9683, 0.8116], ["O", 0.4194, 0.782, 0.814], ["O", 0.3019, 0.1878, 0.6187], ["Si", 0.6698, 0.6825, 0.6289], ["Nb", 0.1989, 0.9451, 0.6552], ["O", 0.8507, 0.1876, 0.6144], ["Nb", 0.7608, 0.6934, 0.8134], ["Si", 0.2023, 0.1865, 0.8877], ["O", 0.8784, 0.3752, 0.7746], ["Nb", 0.6643, 0.0277, 0.734], ["O", 0.665, 0.2763, 0.6185], ["O", 0.8318, 0.1247, 0.7574], ["O", 0.3929, 0.2249, 0.963], ["O", 0.3799, 0.0265, 0.6709], ["O", 0.0187, 0.487, 0.616], ["O", 0.5821, 0.3247, 0.9214], ["Nb", 0.2579, 0.5002, 0.7355], ["O", 0.1762, 0.3559, 0.6108], ["O", 0.7633, 0.5948, 0.9634], ["N", 0.6417, 0.8183, 0.6176], ["O", 0.4395, 0.9294, 0.6136], ["Nb", 0.7765, 0.4515, 0.9454], ["O", 0.039, 0.2835, 0.7931], ["O", 0.3004, 0.6308, 0.9633], ["N", 0.5556, 0.9503, 0.771], ["Nb", 0.458, 0.4061, 0.7184], ["O", 0.3173, 0.2398, 0.9124], ["O", 0.6411, 0.8142, 0.9656], ["O", 0.7059, 0.436, 0.7492]]}, "structure_after_r2scan": {"lattice_angstrom": [[9.567, 5.524, 0.0], [-9.567, 5.524, 0.0], [0.0, 0.0, 48.449]], "sites_fractional": [["Ga", 0.0002, 0.4998, 0.5776], ["Ga", 0.1664, 0.8381, 0.5807], ["Ga", 0.9963, 0.0023, 0.5783], ["Ga", 0.1696, 0.3376, 0.5744], ["Ga", 0.3326, 0.6661, 0.5807], ["Ga", 0.329, 0.1682, 0.5814], ["Ga", 0.5043, 0.5059, 0.5812], ["Ga", 0.6641, 0.8351, 0.5779], ["Ga", 0.4941, 0.9966, 0.578], ["Ga", 0.6659, 0.3268, 0.582], ["Ga", 0.8314, 0.6709, 0.58], ["Ga", 0.8353, 0.1687, 0.5771], ["N", 0.1679, 0.6719, 0.567], ["N", 0.3308, 0.0044, 0.5665], ["N", 0.1665, 0.1665, 0.565], ["N", 0.3401, 0.5063, 0.5653], ["N", 0.4951, 0.8308, 0.5652], ["N", 0.5001, 0.3338, 0.5689], ["N", 0.6667, 0.6691, 0.5649], ["N", 0.831, 0.0001, 0.5649], ["N", 0.663, 0.1626, 0.5654], ["N", 0.8305, 0.4998, 0.5678], ["N", 0.0001, 0.836, 0.5666], ["N", 0.0012, 0.336, 0.5636], ["Ga", 0.1679, 0.6682, 0.5262], ["Ga", 0.3327, 0.0009, 0.5261], ["Ga", 0.1671, 0.1658, 0.5252], ["Ga", 0.3363, 0.5027, 0.5255], ["Ga", 0.4992, 0.8325, 0.5255], ["Ga", 0.5, 0.3335, 0.5272], ["Ga", 0.6665, 0.6667, 0.5255], ["Ga", 0.8329, 0.9996, 0.5251], ["Ga", 0.6657, 0.1662, 0.5256], ["Ga", 0.832, 0.4998, 0.5265], ["Ga", 0.9999, 0.8334, 0.5261], ["Ga", 0.9998, 0.3336, 0.5243], ["N", 0.0, 0.5, 0.5123], ["N", 0.1667, 0.8333, 0.5123], ["N", 0.0, 0.0, 0.5123], ["N", 0.1667, 0.3333, 0.5123], ["N", 0.3333, 0.6667, 0.5123], ["N", 0.3333, 0.1667, 0.5123], ["N", 0.5, 0.5, 0.5123], ["N", 0.6667, 0.8333, 0.5123], ["N", 0.5, 0.0, 0.5123], ["N", 0.6667, 0.3333, 0.5123], ["N", 0.8333, 0.6667, 0.5123], ["N", 0.8333, 0.1667, 0.5123], ["Ga", 0.0, 0.5, 0.4719], ["Ga", 0.1667, 0.8333, 0.4719], ["Ga", 0.0, 0.0, 0.4719], ["Ga", 0.1667, 0.3333, 0.4719], ["Ga", 0.3333, 0.6667, 0.4719], ["Ga", 0.3333, 0.1667, 0.4719], ["Ga", 0.5, 0.5, 0.4719], ["Ga", 0.6667, 0.8333, 0.4719], ["Ga", 0.5, 0.0, 0.4719], ["Ga", 0.6667, 0.3333, 0.4719], ["Ga", 0.8333, 0.6667, 0.4719], ["Ga", 0.8333, 0.1667, 0.4719], ["N", 0.1667, 0.6667, 0.4587], ["N", 0.3333, 1.0, 0.4587], ["N", 0.1667, 0.1667, 0.4587], ["N", 0.3333, 0.5, 0.4587], ["N", 0.5, 0.8333, 0.4587], ["N", 0.5, 0.3333, 0.4587], ["N", 0.6667, 0.6667, 0.4587], ["N", 0.8333, 1.0, 0.4587], ["N", 0.6667, 0.1667, 0.4587], ["N", 0.8333, 0.5, 0.4587], ["N", 0.0, 0.8333, 0.4587], ["N", 1.0, 0.3333, 0.4587], ["Ga", 0.1667, 0.6667, 0.4183], ["Ga", 0.3333, 1.0, 0.4183], ["Ga", 0.1667, 0.1667, 0.4183], ["Ga", 0.3333, 0.5, 0.4183], ["Ga", 0.5, 0.8333, 0.4183], ["Ga", 0.5, 0.3333, 0.4183], ["Ga", 0.6667, 0.6667, 0.4183], ["Ga", 0.8333, 1.0, 0.4183], ["Ga", 0.6667, 0.1667, 0.4183], ["Ga", 0.8333, 0.5, 0.4183], ["Ga", 0.0, 0.8333, 0.4183], ["Ga", 1.0, 0.3333, 0.4183], ["N", 0.0, 0.5, 0.4051], ["N", 0.1667, 0.8333, 0.4051], ["N", 0.0, 0.0, 0.4051], ["N", 0.1667, 0.3333, 0.4051], ["N", 0.3333, 0.6667, 0.4051], ["N", 0.3333, 0.1667, 0.4051], ["N", 0.5, 0.5, 0.4051], ["N", 0.6667, 0.8333, 0.4051], ["N", 0.5, 0.0, 0.4051], ["N", 0.6667, 0.3333, 0.4051], ["N", 0.8333, 0.6667, 0.4051], ["N", 0.8333, 0.1667, 0.4051], ["Ga", 0.0, 0.5, 0.3647], ["Ga", 0.1667, 0.8333, 0.3647], ["Ga", 0.0, 0.0, 0.3647], ["Ga", 0.1667, 0.3333, 0.3647], ["Ga", 0.3333, 0.6667, 0.3647], ["Ga", 0.3333, 0.1667, 0.3647], ["Ga", 0.5, 0.5, 0.3647], ["Ga", 0.6667, 0.8333, 0.3647], ["Ga", 0.5, 0.0, 0.3647], ["Ga", 0.6667, 0.3333, 0.3647], ["Ga", 0.8333, 0.6667, 0.3647], ["Ga", 0.8333, 0.1667, 0.3647], ["N", 0.1667, 0.6667, 0.3515], ["N", 0.3333, 1.0, 0.3515], ["N", 0.1667, 0.1667, 0.3515], ["N", 0.3333, 0.5, 0.3515], ["N", 0.5, 0.8333, 0.3515], ["N", 0.5, 0.3333, 0.3515], ["N", 0.6667, 0.6667, 0.3515], ["N", 0.8333, 1.0, 0.3515], ["N", 0.6667, 0.1667, 0.3515], ["N", 0.8333, 0.5, 0.3515], ["N", 0.0, 0.8333, 0.3515], ["N", 1.0, 0.3333, 0.3515], ["H", 0.3333, 1.0, 0.3304], ["H", 0.1667, 0.1667, 0.3304], ["H", 0.3333, 0.5, 0.3304], ["H", 0.5, 0.8333, 0.3304], ["H", 0.6667, 0.6667, 0.3304], ["H", 0.6667, 0.1667, 0.3304], ["H", 0.8333, 0.5, 0.3304], ["H", 0.0, 0.8333, 0.3304], ["H", 1.0, 0.3333, 0.3304], ["Ga", 0.0017, 0.5061, 0.994], ["Ga", 0.1706, 0.8392, 0.0001], ["Ga", 0.9989, 0.9979, 0.9994], ["Ga", 0.166, 0.3289, 0.9988], ["Ga", 0.3332, 0.6667, 0.0005], ["Ga", 0.3394, 0.1678, 0.9975], ["Ga", 0.5013, 0.4974, 0.0062], ["Ga", 0.6659, 0.8316, 0.0028], ["Ga", 0.4978, 0.9969, 0.0025], ["Ga", 0.6698, 0.3283, 0.0038], ["Ga", 0.8279, 0.659, 0.9992], ["Ga", 0.83, 0.1625, 0.9974], ["N", 0.1654, 0.6676, 0.0118], ["N", 0.3365, 0.0052, 0.0143], ["N", 0.1697, 0.1644, 0.0118], ["N", 0.3327, 0.4971, 0.0133], ["N", 0.4971, 0.8285, 0.0148], ["N", 0.5034, 0.3326, 0.0145], ["N", 0.6672, 0.6652, 0.0142], ["N", 0.8348, 0.0004, 0.0135], ["N", 0.6677, 0.16, 0.0147], ["N", 0.8385, 0.5, 0.0134], ["N", 0.9956, 0.8288, 0.0119], ["N", 0.9988, 0.3347, 0.0097], ["Ga", 0.165, 0.6661, 0.0526], ["Ga", 0.3338, 0.0013, 0.0539], ["Ga", 0.1675, 0.1663, 0.0526], ["Ga", 0.3317, 0.4996, 0.0541], ["Ga", 0.4991, 0.8326, 0.0544], ["Ga", 0.4998, 0.3314, 0.0546], ["Ga", 0.6684, 0.6676, 0.0546], ["Ga", 0.8345, 0.0016, 0.0534], ["Ga", 0.6674, 0.1649, 0.0542], ["Ga", 0.8359, 0.5011, 0.0533], ["Ga", 0.9992, 0.8328, 0.0528], ["Ga", 0.9987, 0.3341, 0.0517], ["N", 0.0, 0.5, 0.0668], ["N", 0.1667, 0.8333, 0.0668], ["N", 0.0, 0.0, 0.0668], ["N", 0.1667, 0.3333, 0.0668], ["N", 0.3333, 0.6667, 0.0668], ["N", 0.3333, 0.1667, 0.0668], ["N", 0.5, 0.5, 0.0668], ["N", 0.6667, 0.8333, 0.0668], ["N", 0.5, 0.0, 0.0668], ["N", 0.6667, 0.3333, 0.0668], ["N", 0.8333, 0.6667, 0.0668], ["N", 0.8333, 0.1667, 0.0668], ["Ga", 0.0, 0.5, 0.1072], ["Ga", 0.1667, 0.8333, 0.1072], ["Ga", 0.0, 0.0, 0.1072], ["Ga", 0.1667, 0.3333, 0.1072], ["Ga", 0.3333, 0.6667, 0.1072], ["Ga", 0.3333, 0.1667, 0.1072], ["Ga", 0.5, 0.5, 0.1072], ["Ga", 0.6667, 0.8333, 0.1072], ["Ga", 0.5, 0.0, 0.1072], ["Ga", 0.6667, 0.3333, 0.1072], ["Ga", 0.8333, 0.6667, 0.1072], ["Ga", 0.8333, 0.1667, 0.1072], ["N", 0.1667, 0.6667, 0.1204], ["N", 0.3333, 1.0, 0.1204], ["N", 0.1667, 0.1667, 0.1204], ["N", 0.3333, 0.5, 0.1204], ["N", 0.5, 0.8333, 0.1204], ["N", 0.5, 0.3333, 0.1204], ["N", 0.6667, 0.6667, 0.1204], ["N", 0.8333, 1.0, 0.1204], ["N", 0.6667, 0.1667, 0.1204], ["N", 0.8333, 0.5, 0.1204], ["N", 0.0, 0.8333, 0.1204], ["N", 1.0, 0.3333, 0.1204], ["Ga", 0.1667, 0.6667, 0.1608], ["Ga", 0.3333, 1.0, 0.1608], ["Ga", 0.1667, 0.1667, 0.1608], ["Ga", 0.3333, 0.5, 0.1608], ["Ga", 0.5, 0.8333, 0.1608], ["Ga", 0.5, 0.3333, 0.1608], ["Ga", 0.6667, 0.6667, 0.1608], ["Ga", 0.8333, 1.0, 0.1608], ["Ga", 0.6667, 0.1667, 0.1608], ["Ga", 0.8333, 0.5, 0.1608], ["Ga", 0.0, 0.8333, 0.1608], ["Ga", 1.0, 0.3333, 0.1608], ["N", 0.0, 0.5, 0.174], ["N", 0.1667, 0.8333, 0.174], ["N", 0.0, 0.0, 0.174], ["N", 0.1667, 0.3333, 0.174], ["N", 0.3333, 0.6667, 0.174], ["N", 0.3333, 0.1667, 0.174], ["N", 0.5, 0.5, 0.174], ["N", 0.6667, 0.8333, 0.174], ["N", 0.5, 0.0, 0.174], ["N", 0.6667, 0.3333, 0.174], ["N", 0.8333, 0.6667, 0.174], ["N", 0.8333, 0.1667, 0.174], ["Ga", 0.0, 0.5, 0.2144], ["Ga", 0.1667, 0.8333, 0.2144], ["Ga", 0.0, 0.0, 0.2144], ["Ga", 0.1667, 0.3333, 0.2144], ["Ga", 0.3333, 0.6667, 0.2144], ["Ga", 0.3333, 0.1667, 0.2144], ["Ga", 0.5, 0.5, 0.2144], ["Ga", 0.6667, 0.8333, 0.2144], ["Ga", 0.5, 0.0, 0.2144], ["Ga", 0.6667, 0.3333, 0.2144], ["Ga", 0.8333, 0.6667, 0.2144], ["Ga", 0.8333, 0.1667, 0.2144], ["N", 0.1667, 0.6667, 0.2276], ["N", 0.3333, 1.0, 0.2276], ["N", 0.1667, 0.1667, 0.2276], ["N", 0.3333, 0.5, 0.2276], ["N", 0.5, 0.8333, 0.2276], ["N", 0.5, 0.3333, 0.2276], ["N", 0.6667, 0.6667, 0.2276], ["N", 0.8333, 1.0, 0.2276], ["N", 0.6667, 0.1667, 0.2276], ["N", 0.8333, 0.5, 0.2276], ["N", 0.0, 0.8333, 0.2276], ["N", 1.0, 0.3333, 0.2276], ["H", 0.3333, 1.0, 0.2487], ["H", 0.1667, 0.1667, 0.2487], ["H", 0.3333, 0.5, 0.2487], ["H", 0.5, 0.8333, 0.2487], ["H", 0.6667, 0.6667, 0.2487], ["H", 0.6667, 0.1667, 0.2487], ["H", 0.8333, 0.5, 0.2487], ["H", 0.0, 0.8333, 0.2487], ["H", 1.0, 0.3333, 0.2487], ["Nb", 0.0655, 0.6, 0.9133], ["Si", 0.7884, 0.459, 0.7777], ["N", 0.4094, 0.5392, 0.7025], ["N", 0.3322, 0.1312, 0.812], ["Nb", 0.9806, 0.9838, 0.9243], ["Si", 0.0034, 0.2261, 0.8217], ["O", 0.4923, 0.9674, 0.9651], ["N", 0.3902, 0.6593, 0.7593], ["O", 0.1225, 0.9452, 0.919], ["Nb", 0.5432, 0.8863, 0.6387], ["N", 0.6726, 0.5863, 0.89], ["Si", 0.4312, 0.2213, 0.9307], ["O", 0.8298, 0.5162, 0.8519], ["N", 0.1783, 0.4991, 0.9086], ["N", 0.5688, 0.0877, 0.8247], ["O", 0.5263, 0.0673, 0.7167], ["O", 0.3744, 0.4113, 0.7489], ["O", 0.2008, 0.9104, 0.9658], ["Si", 0.811, 0.5782, 0.7221], ["O", 0.1035, 0.5945, 0.8691], ["Nb", 0.5987, 0.7254, 0.6949], ["O", 0.7567, 0.8641, 0.7942], ["O", 0.2586, 0.3514, 0.872], ["O", 0.3009, 0.5631, 0.8325], ["O", 0.0388, 0.3391, 0.8468], ["N", 0.6752, 0.8949, 0.7155], ["O", 0.8455, 0.4426, 0.9073], ["O", 0.3152, 0.639, 0.6199], ["O", 0.6644, 0.0711, 0.6504], ["Nb", 0.286, 0.4985, 0.939], ["O", 0.9964, 0.0526, 0.6153], ["O", 0.9018, 0.7992, 0.844], ["O", 0.1229, 0.5747, 0.6684], ["N", 0.88, 0.5091, 0.6988], ["Nb", 0.3928, 0.8139, 0.7755], ["N", 0.6682, 0.5979, 0.7142], ["N", 0.9882, 0.7089, 0.8963], ["O", 0.1239, 0.3205, 0.6592], ["O", 0.5467, 0.3057, 0.8586], ["Si", 0.2425, 0.9211, 0.934], ["O", 0.1587, 0.8509, 0.8406], ["O", 0.4129, 0.2365, 0.7081], ["Nb", 0.5236, 0.2262, 0.8225], ["O", 0.8574, 0.3283, 0.6584], ["O", 0.2261, 0.7744, 0.9236], ["Nb", 0.1988, 0.4817, 0.8642], ["O", 0.1901, 0.3421, 0.9612], ["O", 0.4795, 0.5655, 0.9313], ["O", 0.6359, 0.2943, 0.6843], ["O", 0.5419, 0.5426, 0.6185], ["Si", 0.4935, 0.1592, 0.6948], ["Nb", 0.634, 0.9588, 0.9469], ["Nb", 0.0386, 0.781, 0.7688], ["O", 0.2147, 0.0911, 0.8671], ["O", 0.699, 0.3064, 0.9674], ["Nb", 0.1367, 0.1883, 0.6356], ["O", 0.8071, 0.851, 0.9129], ["O", 0.0598, 0.1463, 0.9019], ["O", 0.0907, 0.3862, 0.7428], ["O", 0.0651, 0.1261, 0.8282], ["Si", 0.7996, 0.3386, 0.6884], ["N", 0.8688, 0.6303, 0.7891], ["O", 0.1392, 0.064, 0.6641], ["Nb", 0.6973, 0.4411, 0.8809], ["O", 0.6532, 0.3575, 0.7963], ["N", 0.4633, 0.6551, 0.8763], ["Si", 0.9704, 0.3104, 0.7663], ["O", 0.484, 0.7783, 0.6708], ["O", 0.8363, 0.138, 0.8182], ["O", 0.2118, 0.6474, 0.7192], ["O", 0.801, 0.2255, 0.7095], ["O", 0.6475, 0.8807, 0.8422], ["N", 0.2124, 0.8013, 0.7722], ["Nb", 0.0009, 0.6971, 0.8592], ["Nb", 0.5974, 0.6974, 0.9043], ["O", 0.5907, 0.8814, 0.9122], ["Si", 0.7591, 0.2225, 0.6341], ["Nb", 0.0823, 0.6637, 0.6983], ["Nb", 0.1564, 0.4903, 0.6377], ["O", 0.0285, 0.9083, 0.7944], ["O", 0.615, 0.6191, 0.8244], ["Nb", 0.1629, 0.0206, 0.8288], ["O", 0.6905, 0.7155, 0.6624], ["N", 0.9736, 0.7183, 0.7306], ["Nb", 0.5048, 0.6942, 0.8383], ["O", 0.8184, 0.7047, 0.6166], ["O", 0.9834, 0.005, 0.9617], ["O", 0.1483, 0.83, 0.6773], ["O", 0.164, 0.8659, 0.6187], ["O", 0.7979, 0.1175, 0.9597], ["N", 0.9829, 0.5282, 0.9537], ["O", 0.3887, 0.0583, 0.9248], ["Nb", 0.6558, 0.9958, 0.8093], ["O", 0.4486, 0.803, 0.8115], ["O", 0.2881, 0.1564, 0.6203], ["Si", 0.6753, 0.6891, 0.6288], ["Nb", 0.2307, 0.9746, 0.6502], ["O", 0.8562, 0.1943, 0.6137], ["Nb", 0.8039, 0.7485, 0.8106], ["Si", 0.2159, 0.2057, 0.8873], ["O", 0.9007, 0.4058, 0.775], ["Nb", 0.6872, 0.0568, 0.732], ["O", 0.6687, 0.2799, 0.6183], ["O", 0.8492, 0.155, 0.7573], ["O", 0.4037, 0.2369, 0.963], ["O", 0.408, 0.0639, 0.6681], ["O", 0.0248, 0.485, 0.6149], ["O", 0.5909, 0.3315, 0.9203], ["Nb", 0.2818, 0.5235, 0.7349], ["O", 0.1957, 0.3538, 0.6118], ["O", 0.7675, 0.6001, 0.963], ["N", 0.646, 0.8239, 0.6172], ["O", 0.4445, 0.9374, 0.6147], ["Nb", 0.7834, 0.4576, 0.9448], ["O", 0.0596, 0.3081, 0.7928], ["O", 0.3114, 0.6377, 0.963], ["N", 0.5762, 0.9766, 0.769], ["Nb", 0.4817, 0.4295, 0.7189], ["O", 0.3258, 0.2536, 0.9129], ["O", 0.6453, 0.8187, 0.9652], ["O", 0.7293, 0.4565, 0.7465]]}, "definitions": "The barrier for holes is the channel's valence edge less the insulator's, and that for electrons is the insulator's conduction edge less the channel's. By our own rule, the glass's valence edge passes over one filled level for every 20 anions, which in oxides usually puts it 0.2 to 0.7 eV under the highest, and with nitrogen can put it further. Its conduction edge passes over up to as many empty levels that are spread over fewer than ten atoms.", "run_times": ["r²SCAN and HSE06 on the channel's crystal (4 atoms): 11 s on 16 vCPUs (Intel Xeon).", "melt, quench and vibrations of the glass with PET-MAD, 6 runs (107 atoms): 812 to 2,310 s each on 4 vCPUs (AMD EPYC, Intel Xeon).", "r²SCAN relaxation of the glass in the DFT code, 6 runs (107 atoms): 231 to 570 s each on 16 vCPUs (AMD EPYC, Intel Xeon).", "levels of the glass in the DFT code, once with HSE06 and twice with dielectric-dependent PBE0, 6 runs (107 atoms): 359 to 944 s each on 16 vCPUs (AMD EPYC, Intel Xeon).", "melt and quench of the insulator on the channel with PET-MAD, 10 runs (289 atoms): 555 to 2,943 s each on 16 vCPUs (AMD EPYC, Intel Xeon).", "r²SCAN relaxation of the stack in the DFT code, 10 runs (379 atoms): 423 to 1,309 s each on 16 vCPUs (AMD EPYC, Intel Xeon)."]}